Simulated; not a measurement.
{"formula": "Ca(HSeO3)2·H2O", "space_group": "P-1", "property": "orbital make-up of the electronic states", "method": {"name": "r²SCAN, with Löwdin's projections of the states", "program": "our DFT code", "known_error": "In our tests on 61 crystals, our DFT code and VASP agreed within 0.05 eV on a centre and 1 point on a share nine times in ten, but another choice of orbitals often changes a share by 10 to 60% of itself, and typically moves a centre by 0.1 eV, or by 0.3 for an early metal's d and 0.7 for a metal's p."}, "notes": ["Our DFT code projects the states on free atoms' orbitals, made orthogonal by Löwdin's method, and our own script averages over energy, so counts and shares are approximate.", "A shell's centre is the mean energy of the middle 80% of its filled states, over all its element's atoms, and its marks are the means around their 10% and 90% points. Its count includes its share of the bonds, so a formally empty shell has one too.", "What a shell has below the lowest energy that is counted, as in the 2s bands of N, O and F, is left out, so its count can be short.", "Energies are from the valence-band top, and states are counted down to −12 eV. A shell may have gaps between its marks, so its centre is a mean and needn't be a level. Weight in a distant band can pull a mark far out, and the centre too.", "The shares of the highest filled and the lowest empty state are means over any states that are degenerate with them. Those within 0.3 eV can differ, since a flatter band nearby can outweigh that state.", "The rest of the states lies in shells that aren't named, such as most elements' outer s, or in no orbital, as between the atoms. Most metals' empty p shells aren't projected on, so their neighbours' counts and shares take in part of that weight.", "The empty d shell of Ca is projected on for the shares, and not for the counts.", "The d shell of Ca is wide enough to take in part of the neighbours' states, so its weight in the filled states can be too high.", "These states are calculated without spin–orbit coupling, which would split Se 4p.", "The remaining notes are on the crystal's structure and ground state.", "The gap in r²SCAN is typically 20 to 30% too narrow, by our tests."], "structure": {"cell": {"a": 6.736, "b": 6.946, "c": 7.387, "alpha": 71.78, "beta": 89.44, "gamma": 88.43}, "sites": [["Ca", "2i", 0.1213, 0.2724, 0.4255], ["H", "2i", 0.0139, 0.0438, 0.1546], ["H", "2i", 0.2937, 0.7116, 0.0133], ["H", "2i", 0.3266, 0.9308, 0.8831], ["H", "2i", 0.4658, 0.7404, 0.763], ["Se", "2i", 0.1364, 0.3204, 0.9001], ["Se", "2i", 0.3438, 0.7529, 0.4617], ["O", "2i", 0.0938, 0.579, 0.1493], ["O", "2i", 0.1076, 0.1573, 0.1414], ["O", "2i", 0.1442, 0.1429, 0.7859], ["O", "2i", 0.1904, 0.9155, 0.5214], ["O", "2i", 0.2079, 0.5442, 0.543], ["O", "2i", 0.3953, 0.7989, 0.9346], ["O", "2i", 0.4731, 0.2894, 0.3549]], "relaxed_in": "r²SCAN", "starting_structure": "a calculated one from the Materials Project"}, "values": {"filled_shells": {"H 1s": {"electrons_per_atom": 0.4, "centre_eV": -6.52, "lower_mark_eV": -9.3, "upper_mark_eV": -3.3}, "Se 4p": {"electrons_per_atom": 2.1, "centre_eV": -4.57, "lower_mark_eV": -7.4, "upper_mark_eV": -1.3}, "O 2p": {"electrons_per_atom": 5.0, "centre_eV": -2.78, "lower_mark_eV": -6.7, "upper_mark_eV": -0.6}}, "shares_within_0.3_eV_of_the_valence_band_top_percent": {"O 2p": 76, "Se 4p": 12, "the rest": 11}, "shares_within_0.3_eV_of_the_conduction_band_bottom_percent": {"Se 4p": 53, "O 2p": 22, "H 1s": 3, "Ca 3d": 2, "the rest": 20}, "shares_of_the_highest_filled_state_percent": {"O 2p": 75, "Se 4p": 12, "the rest": 12}, "shares_of_the_lowest_empty_state_percent": {"Se 4p": 52, "O 2p": 20, "H 1s": 4, "Ca 3d": 2, "the rest": 22}}, "ground_state": {"method": "r²SCAN", "program": "our DFT code", "energy_above_hull_meV_per_atom": 0, "magnetic_order": "none"}, "run_times": {"this_property": ["Our DFT code, r²SCAN single point with density of states, 2 runs (28 atoms, 4×4×4 k-mesh, 648-point k-mesh for the density of states): 65 to 66 s each on 16 vCPUs (AMD EPYC).", "Of these, the runs added for the analysis of the shells (methods run: r²SCAN) used 18 vCPU-minutes.", "Of these, the runs added for the analysis of the band edges (methods run: r²SCAN) used 17 vCPU-minutes.", "A calculation may also rest on runs that weren't added for it."]}}